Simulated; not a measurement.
{"reaction": "SiCl3(NH2) → SiCl2(NH2) + Cl", "what": "Loss of Cl from aminotrichlorosilane as a radical, in the gas", "ligands": {"NH2": "amido"}, "about": "Each species is calculated as one uncharged molecule in vacuum, in its lowest form found, whatever its form in a real solid, liquid or vapour. Molecules are chosen to fill series, and some have never been made.", "series": ["Loss of Cl from MCl3(NH2) as a radical, in the gas", "Loss of X from Si(NH2)X3 as a radical, in the gas", "Loss of Cl from SiCl3Z as a radical, in the gas", "Loss of Cl from SiClₙ(NH2)₄₋ₙ as a radical, in the gas"], "method": {"program": "The DFT code, in Gaussian basis sets, with all electrons and scalar relativity (X2C).", "structures": "Shapes, conformers and spins were searched with the learned potential OrbMol-v2. The lowest few of each spin were then relaxed in PBE0-D3(BJ), which also gave the harmonic vibrations. That used x2c-TZVPPall on C and H, and the energies' basis on other atoms.", "energies": "Single points on those structures, each with a search for lower electronic states, in x2c-TZVPPall (quadruple zeta from K on) with added diffuse functions, and with no counterpoise correction. Open shells are unrestricted, and so is a singlet where that lowers it. Each species has the spin that is lowest in ωB97M-V, which is the main method. ωB97M(2) is a double hybrid.", "CCSD(T)": "On restricted Hartree–Fock orbitals, in x2c-TZVPPall, plus MP2's change on going to x2c-QZVPPall with added diffuse functions. Hf to Hg instead have cc-pwCVTZ-PP and cc-pwCVQZ-PP, with core potentials. The valence is correlated, with any shells just under it, and the rest is frozen. It isn't extrapolated to a complete basis.", "thermal_terms": "An ideal gas at 1 bar, of rigid rotors with PBE0-D3(BJ)'s unscaled harmonic vibrations. The entropy of modes under about 100 cm⁻¹ is damped by Grimme's formula. Only one conformer counts, so entropies and free energies of floppy molecules are rough. All the methods share these terms, and the spin–orbit shift.", "charges_and_bond_orders": "Intrinsic charges and spin populations come from the DFT code's own form of intrinsic atomic orbitals, and bond orders are Wiberg–Mayer indices in similar orbitals.", "spin_orbit_coupling": "Only degenerate radicals' first-order lowering is counted, from their PBE0 orbitals, or for a free atom from the DFT code's built-in PBE atom."}, "check_against_measurements": "On 36 measured main-group bond enthalpies (nearly all to H, halogens or alkyls, and none of them to Ga or In), ωB97M-V is off by a mean of 10 kJ/mol (3.1%), and passes the marks that were set beforehand. Its changes between like molecules are 18% off, and 40 of the 40 clear ones have the right sign. The other methods' mean errors are PBE0-D3(BJ) 4.7% on 39, r²SCAN-D4 5.4% on 39, ωB97M(2) 3.3%, CCSD(T) 3.3% on 38. Cases that the two ωB97M functionals were probably fitted to don't count for those.", "check_of_the_search": "Of 139 random reactions that were searched again, with 2.5 times the effort and other random starts, 0 of 263 species and 2 of 32 saddles came out over 4 kJ/mol lower. The largest fall in a barrier was 41 kJ/mol (13%). The reaction enthalpies moved by a mean of 0.1 kJ/mol (0.04%). That leaves out 1 whose repeat hadn't ended.", "products_less_reactants": {"enthalpy_at_298_K_kJ_per_mol": {"ωB97M-V": 471.0, "PBE0-D3(BJ)": 451.9, "r²SCAN-D4": 449.5, "ωB97M(2)": 466.4, "CCSD(T)": 460.1}, "agreement": "The 5 values agree on its sign. They span 22 kJ/mol, or 5% of ωB97M-V's.", "its_parts_kJ_per_mol": {"ωB97M-V electronic energy": 478.3, "spin–orbit shift": -3.7, "PBE0-D3(BJ) zero-point energy": -6.3, "heating to 298 K": 2.7}, "PBE0-D3(BJ)_entropy_at_298_K_J_per_mol_K": 140, "ωB97M-V_Gibbs_energy_at_1_bar_kJ_per_mol": {"298 K": 429, "500 K": 401, "700 K": 372}, "D3(BJ)_dispersion's_part_of_PBE0's_value_kJ_per_mol": 6.8}, "the_broken_bond_in_PBE0-D3(BJ)": {"ligand": "Cl", "distances_Å": {"Si–Cl": 2.043}, "bond_order": 0.86, "relaxed_force_constant_N_per_m": 280, "ligand's_intrinsic_charge_e": -0.32, "ligand's_Bader_charge_e": -0.76, "electronic_energy_to_part_the_unrelaxed_fragments_kJ_per_mol": 460, "their_relaxation_afterwards_kJ_per_mol": {"the rest": -2, "the ligand": 0}}, "ceilings_on_the_rate": {"method": "A rough ceiling, as no path was searched: the equilibrium constant, times the rate at which the two products would rejoin if every collision of hard spheres 5 Å across did so, and at most kT/h. A barrier to rejoining, a change of spin or the need to line up makes the real rate lower, perhaps by powers of ten. It's the forward rate alone, in the high-pressure limit, so a small molecule at a reactor's pressure can be far slower, and a surface far faster. The rates aren't checked against measurements, and an error of 10 kJ/mol changes one 8-fold at 300 °C. The methods share their entropies, whose error can be tenfold too, and isn't in the spread.", "200 °C": {"log10_of_the_rate_per_s": {"ωB97M-V": -34.8, "PBE0-D3(BJ)": -32.7, "r²SCAN-D4": -32.4, "ωB97M(2)": -34.3, "CCSD(T)": -33.6}, "spread_across_methods_in_powers_of_ten": 2.4, "in_ωB97M-V": {"set_by": "the products' parting", "ΔH_kJ_per_mol": 471, "log10_of_the_prefactor_of_exp(−ΔH/RT)_per_s": 17.2}}, "300 °C": {"log10_of_the_rate_per_s": {"ωB97M-V": -25.7, "PBE0-D3(BJ)": -24.0, "r²SCAN-D4": -23.8, "ωB97M(2)": -25.3, "CCSD(T)": -24.7}, "spread_across_methods_in_powers_of_ten": 2.0, "in_ωB97M-V": {"set_by": "the products' parting", "ΔH_kJ_per_mol": 471, "log10_of_the_prefactor_of_exp(−ΔH/RT)_per_s": 17.2}}, "400 °C": {"log10_of_the_rate_per_s": {"ωB97M-V": -19.4, "PBE0-D3(BJ)": -17.9, "r²SCAN-D4": -17.7, "ωB97M(2)": -19.0, "CCSD(T)": -18.5}, "spread_across_methods_in_powers_of_ten": 1.7, "in_ωB97M-V": {"set_by": "the products' parting", "ΔH_kJ_per_mol": 471, "log10_of_the_prefactor_of_exp(−ΔH/RT)_per_s": 17.2}}}, "species": [{"species": "SiCl3(NH2)", "name": "aminotrichlorosilane", "formula": "H2Cl3NSi", "spin": "singlet", "starts_relaxed": {"by the learned potential": 24, "by DFT, until clearly higher": 3}, "in_PBE0-D3(BJ)": {"bonds_to_the_centre": [{"ligand": "Cl", "count": 2, "distances_Å": {"Si–Cl": 2.032}, "bond_order": 0.89, "relaxed_force_constant_N_per_m": 296, "ligand's_intrinsic_charge_e": -0.31}, {"ligand": "Cl", "count": 1, "distances_Å": {"Si–Cl": 2.043}, "bond_order": 0.86, "relaxed_force_constant_N_per_m": 280, "ligand's_intrinsic_charge_e": -0.32}, {"ligand": "NH2", "count": 1, "distances_Å": {"Si–N": 1.683}, "bond_order": 0.9, "relaxed_force_constant_N_per_m": 444, "ligand's_intrinsic_charge_e": -0.32}], "angles_degrees": {"Cl–Si–Cl": [107, 111], "Cl–Si–N": [108, 115]}, "centre's_charge_e": {"intrinsic": 1.26, "Bader": 3.02}, "dipole_moment_D": 2.35, "highest_filled_level_eV": -8.4, "orbital_gap_eV": 7.85, "zero_point_energy_kJ_per_mol": 83.2, "entropy_at_298_K_J_per_mol_K": 359, "strongest_harmonic_infrared_bands_[cm⁻¹,km/mol]": [[344, 141], [592, 360], [848, 89], [922, 120], [1567, 72]], "atoms_Å": "Si 0.000 0.000 0.000; Cl -0.602 -1.323 -1.420; Cl 0.268 1.853 -0.788; Cl -1.519 0.146 1.359; N 1.474 -0.527 0.618; H 2.049 0.090 1.168; H 1.614 -1.496 0.852"}}, {"species": "SiCl2(NH2)", "name": "amidodichlorosilicon", "formula": "H2Cl2NSi", "spin": "doublet", "⟨S²⟩_in_ωB97M-V": 0.752, "starts_relaxed": {"by the learned potential": 24, "by DFT, until clearly higher": 3}, "in_PBE0-D3(BJ)": {"bonds_to_the_centre": [{"ligand": "Cl", "count": 2, "distances_Å": {"Si–Cl": 2.06}, "bond_order": 0.93, "relaxed_force_constant_N_per_m": 255, "ligand's_intrinsic_charge_e": -0.31}, {"ligand": "NH2", "count": 1, "distances_Å": {"Si–N": 1.704}, "bond_order": 0.99, "relaxed_force_constant_N_per_m": 391, "ligand's_intrinsic_charge_e": -0.3}], "angles_degrees": {"Cl–Si–Cl": [112], "Cl–Si–N": [107]}, "centre's_charge_e": {"intrinsic": 0.93, "Bader": 2.23}, "centre's_intrinsic_spin_population": 0.69, "dipole_moment_D": 2.66, "highest_filled_level_eV": -6.23, "orbital_gap_eV": 3.58, "zero_point_energy_kJ_per_mol": 76.8, "entropy_at_298_K_J_per_mol_K": 333, "strongest_harmonic_infrared_bands_[cm⁻¹,km/mol]": [[370, 142], [554, 144], [816, 59], [872, 95], [1561, 68]], "atoms_Å": "Si 0.000 0.000 0.000; Cl -0.994 1.730 -0.512; Cl 0.298 -0.131 2.034; N 1.540 0.075 -0.726; H 1.631 0.351 -1.691; H 2.265 -0.563 -0.440"}}, {"species": "Cl", "name": "chlorine atom", "formula": "Cl", "smiles": "[Cl]", "spin": "doublet", "⟨S²⟩_in_ωB97M-V": 0.752}], "run_times": ["search over shapes, conformers and spins, with the learned potential OrbMol-v2, 2 runs (6 to 7 atoms): 33 s each on 4 vCPUs (AMD EPYC).", "PBE0-D3(BJ) relaxations and vibrations, in the DFT code, 3 runs (1 to 7 atoms): 5 to 170 s each on 4 vCPUs (AMD EPYC, Intel Xeon).", "single points in four functionals, with PBE0's charges and bond orders, in the DFT code, 3 runs (1 to 7 atoms): 7 to 40 s each on 4 vCPUs (AMD EPYC, Intel Xeon).", "CCSD(T) in a triple-zeta basis, and MP2 in a quadruple-zeta one, in the DFT code, 2 runs (6 to 7 atoms): 20 to 33 s each on 8 vCPUs (AMD EPYC).", "CCSD(T) in a triple-zeta basis, and MP2 in a quadruple-zeta one, in the DFT code (1 atoms): 4 s on 4 vCPUs (AMD EPYC).", "PBE0-D3(BJ) single points of the two unrelaxed fragments, in the DFT code (6 atoms): 6 s on 4 vCPUs (AMD EPYC)."]}